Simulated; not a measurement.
{"formula": "CoIn2SnO6", "space_group": "R3", "property": "altermagnetism and spin splitting", "method": {"name": "r²SCAN+U (U = 2.3 eV on Co)", "program": "dft", "known_error": "Its classing of a given order agreed with a second analysis for all 137 antiferromagnets in our tests, so it is as sure as the calculated order and structure."}, "notes": ["The values leave out spin–orbit coupling.", "The remaining notes are on the crystal's structure and ground state.", "In our tests on oxides, the gap in r²SCAN with a U missed measured ones by 0.5 eV on average, and was about as often too wide as too narrow.", "r²SCAN+U can choose the wrong magnetic order, or give one to a crystal that really has none."], "values": {"is_altermagnet": false, "largest_spin_moment_within_a_sphere_μB": 2.61}, "structure": {"cell": {"a": 5.403, "c": 14.301}, "sites": [["Co", "3a", 0, 0, 0], ["In", "3a", 0, 0, 0.2167], ["In", "3a", 0, 0, 0.718], ["Sn", "3a", 0, 0, 0.5067], ["O", "9b", 0.012, 0.7123, 0.6056], ["O", "9b", 0.0205, 0.3131, 0.1075]], "relaxed_in": "r²SCAN+U (U = 2.3 eV on Co)", "starting_structure": "a calculated one from the Alexandria database"}, "ground_state": {"method": "r²SCAN+U", "program": "dft", "energy_above_hull_meV_per_atom": 26, "magnetic_order": "antiferromagnetic"}, "notes_on_the_results": {"notes": ["In the calculated order, spins are opposed in 2/3 of the Co–Co pairs at 5.40 Å and in 2/3 at 5.70 Å. The real crystal's pattern can be another.", "It isn't an altermagnet, since a translation takes one spin's atoms to the other's, which makes the two spins' bands the same at every k-point. None of the orders that were searched is one."]}}